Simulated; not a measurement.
{"material": "amorphous SiO₂/largely crystalline HfO₂ with an oxide layer of 75% Pm and 25% Eu", "family": "dipole layers between amorphous silica and largely crystalline hafnia", "design": {"dopant": "Eu", "codopant": "Pm", "share": 75}, "added_cations_1e14_per_cm2": {"Eu": 1.81, "Pm": 5.44}, "method": "Learned potentials made this structure. NEP89 quenched the two films, and PET-MAD relaxed them, and then, with every mass set to 25 u, melted the middle of the stack at 5000 K, held it at 3200 K for 4.5 ps, cooled it to 1400 K in 9 ps and then to 100 K, and relaxed it. r²SCAN in VASP at 420 eV (PAW, Γ point, dipole correction) then relaxed it for up to 12 steps, towards 0.12 eV/Å. Atoms tagged 0 stayed where the potentials put them, and those tagged 2 moved as one body. A threshold shift is the vacuum step of a blank, which is the same stack with a layer of HfO₂, less this stack's. The learned potential is poor for open 4f shells, so it melted Y in place of Eu, and only the DFT relaxation tells the two apart. There Eu is trivalent, with its 4f electrons held in the core, so their levels are left out of the gap. The learned potential is poor for open 4f shells, so it melted La in place of Pm, and only the DFT relaxation tells the two apart. There Pm is trivalent, with its 4f electrons held in the core, so their levels are left out of the gap. Our DFT code has no PAW file of Eu, Gd or Yb with 4f in the core, so VASP calculated these cells. The undoped ones are our DFT code's.", "check_against_measurements": "This method missed its check: for six elements, differences between mean shifts were 0.32 V off, where 0.25 was allowed and predicting no change gives 0.44. That supports a large change's direction, and not its size. The other quantities are unchecked. No measured shift was compared for Eu. No measured shift was compared for Pm.", "limits": "There is no silicon channel, gate metal or fixed charge, and the layer was put at the interface by hand. The potentials have no explicit long-range electrostatics. PET-MAD's energies favour large dipoles more than r²SCAN's do, so it probably exaggerates differences between layers. The slab's free faces can set its gap. The melt's height is fixed by an assumed volume for each oxide, which the added thickness mostly repeats.", "note": "This is one small glass. Its step scatters from glass to glass by 0.6 to 1.2 V, depending on the layer, so only the mean of many is a prediction. A state's shares are of its weight inside VASP's PAW spheres, and another division would give other shares.", "caution": "Some of these results are doubtful; see the notes after them.", "zero_of_the_shifts": "The blank only adds HfO₂ to HfO₂, which should shift nothing, yet its vacuum step lies 0.26 ± 0.05 V from that of the stack with no layer, for an unknown cause. So the zero of these shifts is unsure by about that much, and those from the blank were mostly more negative than the measured ones.", "threshold_shift_of_all_cells_V": {"mean": -0.5, "standard_error": 0.063, "cells": 128, "mean_from_the_stack_with_no_layer": -0.236}, "r2SCAN": {"vacuum_step_hafnia_less_silica_eV": -1.698, "slab_gap_eV": 3.869, "highest_filled_state_shares": {"O": 0.95, "Si": 0.01, "Hf": 0.0, "Pm": 0.04, "Eu": 0.0}, "lowest_empty_state_shares": {"O": 0.15, "Si": 0.0, "Hf": 0.85, "Pm": 0.01, "Eu": 0.0}, "threshold_shift_V": 0.432, "largest_force_left_eV_per_angstrom": 0.094, "dopants": {"Eu": {"effective_coordination_number": 4.92, "oxygen_bond_angstrom": 2.293, "share_of_its_oxygens_on_Si": 0.44, "share_of_its_oxygens_on_Hf": 0.33}, "Pm": {"effective_coordination_number": 5.29, "oxygen_bond_angstrom": 2.352, "share_of_its_oxygens_on_Si": 0.54, "share_of_its_oxygens_on_Hf": 0.46}}, "Si_O_Si_bridges": 40, "oxygens_on_one_Si": 16, "O_O_bonds": 0}, "structure_from_the_learned_potentials": {"cell_angstrom": [10.5, 10.5, 29.0], "elements": "O O Si O O O O O O Si Si O Si Si Si O O O Si O O O Si O O O Si Si O O Si O O O Si O Si O O Si O O O O O Si O Si O Si Si O O Si Si Si O O O O O Si O O O O Si Si O O O O Hf O O Hf Hf O O Hf O O O Hf O O O O O O O O O Hf O O O Hf Hf O O Hf O Hf O O Hf O Hf O Hf O O O Hf O Hf Hf O O O O O Hf Hf O Hf Hf Hf Hf O O O O O O Hf O O O O Hf O O Pm Pm Pm O O Pm Eu O O Eu Pm Pm O O O O O O O O", "tags": "01111011100000101111101111100001011011100010001001100011011011101101010121122121111122211211222211222111122221212111122222112112111111221122222211111111111111111111", "positions_angstrom": [[4.499, 5.243, 7.92], [2.052, 2.744, 9.544], [2.848, 0.326, 12.897], [9.587, 4.786, 13.462], [0.474, 9.882, 9.528], [5.368, 9.921, 7.75], [5.99, 0.927, 14.675], [8.77, 0.688, 10.18], [2.85, 3.726, 11.946], [0.792, 3.009, 8.571], [7.914, 2.068, 6.296], [8.447, 5.785, 8.429], [2.76, 0.124, 5.556], [0.438, 2.083, 5.786], [9.329, 6.929, 9.379], [2.792, 8.955, 5.142], [10.286, 2.537, 14.475], [0.482, 7.351, 9.065], [0.577, 8.832, 12.481], [8.677, 8.507, 9.437], [9.709, 9.365, 11.749], [0.823, 3.657, 5.401], [1.453, 8.58, 9.724], [5.996, 0.619, 9.752], [5.984, 2.866, 16.284], [7.366, 2.848, 10.615], [3.067, 2.565, 10.774], [3.788, 9.513, 7.943], [1.086, 4.467, 7.852], [6.609, 2.054, 5.291], [2.963, 7.455, 5.973], [5.404, 7.448, 9.504], [4.731, 3.863, 5.666], [7.556, 2.372, 18.284], [4.965, 5.922, 9.383], [4.02, 1.155, 5.137], [4.001, 4.952, 12.112], [1.53, 8.198, 11.322], [7.648, 3.034, 14.083], [8.201, 5.135, 6.972], [9.337, 1.757, 5.543], [6.716, 5.608, 6.403], [9.414, 2.494, 12.063], [8.079, 3.522, 7.0], [2.84, 0.066, 7.175], [6.01, 0.874, 8.166], [6.176, 4.882, 9.737], [5.057, 2.26, 5.824], [9.622, 5.495, 6.202], [8.88, 2.273, 10.547], [5.96, 3.614, 10.694], [3.342, 8.028, 7.45], [1.396, 0.926, 5.096], [5.08, 5.308, 6.391], [9.168, 3.23, 13.511], [6.863, 7.002, 16.456], [7.493, 1.018, 7.487], [2.737, 1.156, 11.477], [3.888, 5.714, 10.662], [1.676, 6.366, 5.99], [3.601, 5.594, 13.522], [7.004, 2.083, 15.253], [9.921, 2.954, 9.486], [4.261, 6.503, 5.593], [2.997, 9.23, 9.437], [9.2, 6.365, 10.864], [0.707, 5.04, 6.339], [9.48, 9.752, 10.161], [0.707, 1.94, 7.368], [4.607, 2.769, 10.301], [5.08, 1.998, 7.436], [5.509, 4.254, 12.156], [9.125, 4.642, 22.366], [5.564, 10.155, 20.199], [9.366, 9.226, 16.363], [3.874, 2.055, 23.471], [7.374, 2.056, 23.473], [2.137, 4.919, 20.205], [5.623, 6.004, 23.846], [2.118, 8.864, 18.414], [0.421, 10.184, 18.272], [1.6, 5.797, 15.595], [0.316, 7.611, 18.115], [5.599, 8.908, 18.52], [0.37, 8.779, 22.09], [9.126, 3.2, 23.895], [3.873, 8.778, 22.086], [2.041, 8.65, 16.354], [8.011, 7.016, 15.308], [3.878, 6.056, 21.887], [2.129, 2.858, 16.332], [5.807, 5.812, 16.533], [7.368, 8.777, 22.088], [9.118, 9.891, 22.373], [7.372, 6.058, 21.887], [9.119, 0.756, 23.845], [2.102, 2.209, 19.742], [2.093, 3.631, 18.219], [5.621, 9.894, 22.376], [7.378, 3.528, 22.079], [2.123, 3.197, 23.889], [0.395, 6.263, 19.757], [7.34, 10.051, 18.321], [5.871, 3.555, 18.324], [9.155, 4.924, 20.296], [0.374, 6.058, 21.886], [5.626, 4.644, 22.364], [5.622, 0.759, 23.852], [0.37, 7.301, 23.476], [9.078, 7.424, 19.907], [3.872, 7.302, 23.476], [5.891, 8.402, 16.278], [9.118, 8.446, 23.9], [5.561, 4.887, 20.03], [9.167, 3.583, 18.76], [2.102, 7.437, 19.899], [7.392, 6.246, 19.764], [0.372, 2.055, 23.469], [2.122, 6.002, 23.842], [3.876, 3.526, 22.077], [2.122, 0.756, 23.842], [0.37, 0.807, 21.886], [7.47, 7.476, 17.95], [7.412, 0.998, 19.794], [7.368, 7.302, 23.477], [0.108, 2.272, 18.055], [0.406, 1.037, 19.797], [2.122, 9.889, 22.37], [9.142, 8.927, 18.451], [3.819, 6.217, 19.689], [5.69, 7.429, 19.881], [0.323, 4.826, 18.29], [2.184, 10.189, 20.172], [7.106, 8.388, 12.749], [3.88, 0.807, 21.888], [2.122, 8.445, 23.898], [3.903, 1.115, 19.752], [9.18, 2.174, 20.201], [7.369, 0.808, 21.889], [0.374, 3.527, 22.075], [5.619, 8.449, 23.904], [2.126, 4.641, 22.364], [9.122, 6.004, 23.844], [5.624, 3.202, 23.89], [0.045, 0.908, 16.09], [4.046, 1.316, 16.048], [5.552, 9.208, 10.99], [3.945, 10.294, 18.125], [3.888, 7.72, 18.164], [3.698, 6.691, 15.9], [0.218, 7.461, 15.842], [3.501, 5.114, 17.991], [7.575, 4.845, 18.309], [8.599, 6.706, 12.842], [7.402, 9.503, 14.729], [1.662, 3.979, 14.241], [8.255, 1.196, 15.8], [1.397, 10.034, 13.196], [9.155, 10.146, 20.172], [2.836, 1.422, 14.108], [4.019, 2.531, 18.156], [10.463, 7.82, 13.602], [4.082, 9.816, 12.776], [5.701, 2.175, 19.911]]}, "structure_after_r2SCAN": {"cell_angstrom": [10.5, 10.5, 29.0], "elements": "O O Si O O O O O O Si Si O Si Si Si O O O Si O O O Si O O O Si Si O O Si O O O Si O Si O O Si O O O O O Si O Si O Si Si O O Si Si Si O O O O O Si O O O O Si Si O O O O Hf O O Hf Hf O O Hf O O O Hf O O O O O O O O O Hf O O O Hf Hf O O Hf O Hf O O Hf O Hf O Hf O O O Hf O Hf Hf O O O O O Hf Hf O Hf Hf Hf Hf O O O O O O Hf O O O O Hf O O Pm Pm Pm O O Pm Eu O O Eu Pm Pm O O O O O O O O", "tags": "01111011100000101111101111100001011011100010001001100011011011101101010121122121111122211211222211222111122221212111122222112112111111221122222211111111111111111111", "positions_angstrom": [[4.499, 5.243, 7.92], [2.063, 2.731, 9.517], [2.966, 0.106, 12.659], [9.903, 4.582, 13.437], [0.525, 9.852, 9.402], [5.368, 9.921, 7.75], [6.256, 0.546, 14.331], [8.811, 0.649, 10.025], [2.97, 3.579, 11.899], [0.792, 3.009, 8.571], [7.914, 2.068, 6.296], [8.447, 5.785, 8.429], [2.76, 0.124, 5.556], [0.438, 2.083, 5.786], [9.451, 6.9, 9.253], [2.792, 8.955, 5.142], [10.56, 2.251, 14.308], [0.555, 7.355, 8.826], [0.607, 8.72, 12.317], [8.753, 8.447, 9.399], [9.797, 9.442, 11.661], [0.823, 3.657, 5.401], [1.502, 8.546, 9.572], [6.049, 0.594, 9.749], [6.217, 2.445, 15.954], [7.452, 2.803, 10.61], [3.124, 2.456, 10.676], [3.788, 9.513, 7.943], [1.086, 4.467, 7.852], [6.609, 2.054, 5.291], [2.963, 7.455, 5.973], [5.49, 7.39, 9.487], [4.731, 3.863, 5.666], [7.835, 1.957, 17.864], [5.029, 5.877, 9.36], [4.02, 1.155, 5.137], [4.098, 4.829, 12.035], [1.522, 8.086, 11.145], [7.909, 2.832, 13.925], [8.201, 5.135, 6.972], [9.337, 1.757, 5.543], [6.716, 5.608, 6.403], [9.6, 2.35, 11.93], [8.079, 3.522, 7.0], [2.84, 0.066, 7.175], [6.01, 0.874, 8.166], [6.237, 4.808, 9.671], [5.057, 2.26, 5.824], [9.622, 5.495, 6.202], [8.942, 2.202, 10.462], [6.025, 3.519, 10.607], [3.342, 8.028, 7.45], [1.396, 0.926, 5.096], [5.08, 5.308, 6.391], [9.451, 3.03, 13.405], [7.058, 6.636, 16.064], [7.493, 1.018, 7.487], [2.768, 1.022, 11.308], [3.961, 5.628, 10.626], [1.676, 6.366, 5.99], [3.741, 5.447, 13.451], [7.265, 1.703, 14.916], [9.91, 2.978, 9.421], [4.261, 6.503, 5.593], [3.034, 9.227, 9.413], [9.504, 6.258, 10.706], [0.707, 5.04, 6.339], [9.546, 9.731, 10.06], [0.707, 1.94, 7.368], [4.657, 2.707, 10.201], [5.08, 1.998, 7.436], [5.609, 4.147, 12.081], [9.412, 4.219, 21.889], [5.822, 9.741, 19.75], [9.61, 8.86, 15.978], [4.161, 1.632, 22.994], [7.661, 1.633, 22.996], [2.432, 4.497, 19.766], [5.91, 5.581, 23.37], [2.343, 8.42, 17.968], [0.716, 9.774, 17.804], [1.867, 5.266, 15.442], [0.551, 7.205, 17.722], [5.857, 8.515, 18.093], [0.657, 8.356, 21.613], [9.414, 2.777, 23.418], [4.16, 8.355, 21.61], [2.291, 8.109, 15.958], [8.231, 6.683, 14.956], [4.165, 5.633, 21.411], [2.458, 2.412, 16.028], [6.012, 5.449, 16.125], [7.655, 8.354, 21.612], [9.405, 9.468, 21.896], [7.659, 5.635, 21.411], [9.406, 0.333, 23.369], [2.359, 1.787, 19.292], [2.393, 3.265, 17.838], [5.908, 9.471, 21.899], [7.665, 3.105, 21.603], [2.41, 2.774, 23.412], [0.642, 5.843, 19.318], [7.61, 9.643, 17.9], [6.157, 3.142, 17.954], [9.426, 4.504, 19.842], [0.661, 5.635, 21.41], [5.913, 4.221, 21.888], [5.91, 0.336, 23.375], [0.658, 6.878, 22.999], [9.337, 7.004, 19.477], [4.159, 6.879, 22.999], [6.135, 8.061, 15.91], [9.405, 8.023, 23.424], [5.849, 4.477, 19.607], [9.441, 3.154, 18.317], [2.35, 7.0, 19.45], [7.669, 5.834, 19.31], [0.659, 1.632, 22.993], [2.409, 5.579, 23.366], [4.163, 3.103, 21.601], [2.409, 0.332, 23.366], [0.657, 0.384, 21.41], [7.734, 7.073, 17.536], [7.698, 0.588, 19.345], [7.656, 6.879, 23.0], [0.329, 1.82, 17.592], [0.682, 0.622, 19.325], [2.409, 9.466, 21.894], [9.405, 8.518, 18.02], [4.101, 5.841, 19.267], [5.979, 7.014, 19.436], [0.595, 4.394, 17.889], [2.474, 9.767, 19.705], [7.228, 8.197, 12.522], [4.167, 0.384, 21.412], [2.409, 8.022, 23.422], [4.175, 0.706, 19.301], [9.466, 1.761, 19.762], [7.656, 0.385, 21.413], [0.661, 3.104, 21.599], [5.906, 8.026, 23.428], [2.413, 4.218, 21.888], [9.409, 5.581, 23.368], [5.912, 2.779, 23.414], [0.268, 0.461, 15.7], [4.354, 1.0, 15.732], [5.75, 9.115, 10.894], [4.246, 9.954, 17.628], [4.153, 7.365, 17.801], [3.875, 6.284, 15.631], [0.375, 6.869, 15.433], [3.791, 4.747, 17.592], [7.85, 4.428, 17.868], [8.594, 6.355, 12.598], [7.679, 9.165, 14.503], [1.944, 3.53, 14.089], [8.534, 0.782, 15.374], [1.508, 9.854, 13.087], [9.453, 9.734, 19.711], [3.096, 1.174, 13.879], [4.308, 2.177, 17.802], [10.463, 7.646, 13.339], [4.158, 9.575, 12.447], [5.995, 1.744, 19.495]]}, "notes_on_the_results": {"known_limit": "Where our DFT code holds a lanthanide's 4f shell in the core, it uses pslibrary's PAW files with an added f projector. That projector was set by agreement with VASP, so a repeat in VASP isn't wholly independent. "}, "run_times": ["melt and quench of 2 cells with the learned potential PET-MAD, 64 runs (164 atoms): 1,916 to 7,999 s each on 4 vCPUs (AMD EPYC, Intel Xeon).", "r²SCAN relaxation in VASP, 128 runs (164 atoms): 861 to 7,116 s each on 16 vCPUs (AMD EPYC, Intel Xeon).", "HSE06 single point in VASP, 4 runs (164 atoms): 1,146 to 2,007 s each on 16 vCPUs (AMD EPYC)."]}